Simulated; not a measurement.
{"formula": "W2Cr", "space_group": "I4/mmm", "property": "optical response and colour of a metal", "method": {"name": "r²SCAN", "program": "dft", "known_error": "In our tests on 21 metals, its reflectance near 633 nm missed the measured one by 4 percentage points in the median, but by 19 to 28 in copper, TiN and AuAl₂, and in an earlier test by 38 in VN."}, "notes": ["The spectrum is that of independent particles, without local fields or spin–orbit coupling. The free electrons' damping isn't calculated, but taken as 0.1 eV. The transitions between bands are smeared by 0.1 eV, and their lifetimes, which would smooth peaks and dips, are left out.", "A reflectance is a flat surface's at normal incidence, and the colour is that of its mirror reflection in daylight. They and ε are means over polarisations. The film is free-standing and has that mean ε, and the sunlight is AM1.5G. The sphere is far smaller than the wavelength, and a value for a range is a mean over photon energy.", "The lowest plasmon is taken as the first energy at which ε₁ rises through zero with an ε₂ under 2, or under 5 if that zero is sharp.", "The remaining notes are on the crystal's structure and ground state.", "r²SCAN puts the magnetic metals Cr, Fe and Co too low in energy beside many of their compounds, so one that has been made can seem unstable, most of all where that element is among its competing phases."], "values": {"unscreened_plasma_energy_of_free_electrons_eV": 6.63, "polarisation_of_plasmon_and_onset": "none, as they are those of the mean ε", "lowest_plasmon_eV": null, "interband_onset_eV": null, "reflectance_percent": {"450 nm": 60, "550 nm": 57, "633 nm": 59, "650 nm": 60}, "permittivity_at_633_nm": {"ε1": 1.0, "ε2": 29}, "interband_ε2": {"0.5 eV": 43, "0.75 eV": 31, "1 eV": 23, "1.25 eV": 25, "1.5 eV": 32, "2 eV": 28, "3 eV": 22, "5 eV": 21}, "colour_CIELAB": {"L*": 80, "a*": 2, "b*": -2, "C*": 3}, "sunlight_absorbed_by_an_opaque_piece_percent": 37, "daylight_through_a_10_nm_film_percent": 15, "width_of_hyperbolic_range_eV": 0.0, "absorption_of_a_small_sphere_in_water_um2_per_um3": {"400 to 700 nm": 9.4, "700 to 1350 nm": 4.3}, "mean_interband_ε2_from_800_to_2500_nm": 29}, "structure": {"cell": {"a": 3.072, "c": 9.199}, "sites": [["W", "4e", 0, 0, 0.3382], ["Cr", "2a", 0, 0, 0]], "relaxed_in": "r²SCAN", "starting_structure": "a calculated one from the Alexandria database"}, "ground_state": {"method": "r²SCAN", "program": "dft", "energy_above_hull_meV_per_atom": 146, "magnetic_order": "none"}, "notes_on_the_results": {"notes": ["The free electrons' plasma energy is 6.63 eV (6.6 across c and 6.7 along c). The mean ε₁ first rises through zero at 1.23 eV, but with an ε₂ of 27 that is too damped to count as a plasmon. The mean ε has no plasmon up to 24 eV.", "Up to 8 eV, the mean ε₂ of the transitions between bands has local peaks of 34 at 1.6 eV and 21 at 5.0 eV. It is already over 1 at 0.3 eV, the lowest energy that is looked at, so no onset is given.", "The absorption of a small sphere of it in water has no strong, clear peak between 0.5 and 5 eV, but rises to 25 μm² per μm³ by 5 eV. The sphere's plasmon needs ε₁ near −3.5 and a small ε₂.", "From 4.84 eV to 4.96 eV, ε₁ is negative for one polarisation and positive for another, and that is the widest of several such stretches. But to count as hyperbolic it has to be larger in size than ε₂ in both, and no such range is 0.05 eV wide. Within that stretch it comes nearest at 4.91 eV, where ε is 0.93 + 21i across c and −0.87 + 20i along c."]}, "run_times": {"this_property": ["r²SCAN single point with independent-particle optics (3 atoms, 1,600 k-points, 800-point k-mesh for the optics, 53 bands, k·p interpolation between the k-points): 51 s on 4 vCPUs (Intel Xeon)."]}}